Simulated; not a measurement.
{"formula": "Cs4KCd3F12", "space_group": "Im-3m", "property": "electric field gradients and quadrupole couplings", "method": {"name": "r²SCAN", "program": "dft", "known_error": "In our tests on 74 crystals, none a known magnet or with a U, 83 quadrupole couplings lay typically 10% from the measured ones, but small ones can be far off, and in four salts with nearly degenerate d orbitals Fe's Mössbauer splittings were mostly 1.6 to 3 times too large."}, "notes": ["The gradients are for atoms at rest. Vzz is the tensor's principal value of largest size. A coupling is the size of eQVzz/h, for the isotope's tabulated quadrupole moment Q (Stone, IAEA, INDC(NDS)-0833, 2021). A site's number counts its element's sites in the structure's order.", "The gradients are those of the magnetic state, whose order, uneven filling of the orbitals or slight distortion can give a site a gradient or an asymmetry that the structure's symmetry forbids. Where it makes a site's atoms differ, the largest is given. An NQR line leaves out the hyperfine field of that order, which would split it.", "The remaining notes are on the crystal's structure and ground state.", "Without a U, r²SCAN can turn an insulating oxide or halide with moments into a metal.", "r²SCAN can give a metal moments that are too large, or that the real one lacks, and can choose the wrong order."], "caution": "Some of these results are doubtful; see the notes after them.", "values": {"sites": {"Cs": {"Vzz_1e21_V_per_m2": 1.95, "asymmetry": 0.0, "Vzz_axis": "along ⟨111⟩", "isotope": "133Cs", "quadrupole_coupling_size_MHz": 0.162, "highest_NQR_line_MHz": 0.035}, "K": {"Vzz_1e21_V_per_m2": 0.0}, "Cd": {"Vzz_1e21_V_per_m2": -8.01, "asymmetry": 0.0}, "F1": {"Vzz_1e21_V_per_m2": 10.5, "asymmetry": 0.0}, "F2": {"Vzz_1e21_V_per_m2": 9.89, "asymmetry": 0.0}}}, "structure": {"cell": {"a": 9.111}, "sites": [["Cs", "8c", 0.25, 0.25, 0.25], ["K", "2a", 0, 0, 0], ["Cd", "6b", 0, 0.5, 0.5], ["F", "12d", 0.25, 0, 0.5], ["F", "12e", 0.2715, 0, 0]], "relaxed_in": "r²SCAN", "starting_structure": "a calculated one from the Alexandria database"}, "ground_state": {"method": "r²SCAN", "program": "dft", "energy_above_hull_meV_per_atom": 0, "magnetic_order": "ferromagnetic", "kind_of_order_is_decided_in_this_method": false}, "notes_on_the_results": {"notes": ["Among the atoms of Cs, Vzz lies along 4 different directions.", "At Cd, F1 and F2, a coarser mesh of k-points may change the gradient by up to a quarter, or by 0.04 × 10²¹ V/m² where it is small.", "The remaining notes are on the crystal's structure and ground state.", "The ground state's Fermi level lies about 0.2 eV below a gap of about 5.0 eV, with 1 hole between them for every 20 atoms. A functional without exact exchange, or a high symmetry, can spread out a carrier that the real crystal traps."]}, "run_times": {"this_property": ["r²SCAN single point with electric field gradients, 2 runs (20 atoms, spin-polarised): 33 s (7×7×7 k-mesh) and 44 s (8×8×8 k-mesh) on 16 vCPUs (Intel Xeon)."]}}